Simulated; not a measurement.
{"formula": "La5CuGa4", "space_group": "P4/mmm", "property": "electric field gradients and quadrupole couplings", "method": {"name": "r²SCAN", "program": "dft", "known_error": "In our tests on 74 crystals, 83 quadrupole couplings of various elements lay typically 10% from the measured ones, and within 25% four times in five, though small ones can be far off."}, "notes": ["The gradients are for atoms at rest. Vzz is the tensor's principal value of largest size. A coupling is the size of eQVzz/h, for the isotope's tabulated quadrupole moment Q (Stone, IAEA, INDC(NDS)-0833, 2021). A site's number counts its element's sites in the structure's order."], "structure": {"cell": {"a": 3.701, "c": 19.216}, "sites": [["La", "1a", 0, 0, 0], ["La", "2g", 0, 0, 0.2028], ["La", "2g", 0, 0, 0.4038], ["Cu", "1d", 0.5, 0.5, 0.5], ["Ga", "2h", 0.5, 0.5, 0.1011], ["Ga", "2h", 0.5, 0.5, 0.306]], "relaxed_in": "r²SCAN", "starting_structure": "a calculated one from the Alexandria database"}, "values": {"sites": {"La1": {"Vzz_1e21_V_per_m2": -3.54, "asymmetry": 0.0, "isotope": "139La", "quadrupole_coupling_size_MHz": 17.6, "highest_NQR_line_MHz": 3.78}, "La2": {"Vzz_1e21_V_per_m2": -4.58, "asymmetry": 0.0, "isotope": "139La", "quadrupole_coupling_size_MHz": 22.8, "highest_NQR_line_MHz": 4.89}, "La3": {"Vzz_1e21_V_per_m2": -1.98, "asymmetry": 0.0, "isotope": "139La", "quadrupole_coupling_size_MHz": 9.85, "highest_NQR_line_MHz": 2.11}, "Cu": {"Vzz_1e21_V_per_m2": -1.84, "asymmetry": 0.0, "Vzz_axis": "along c", "isotope": "63Cu", "quadrupole_coupling_size_MHz": 9.8, "highest_NQR_line_MHz": 4.9}, "Ga1": {"Vzz_1e21_V_per_m2": -1.71, "asymmetry": 0.0, "isotope": "69Ga", "quadrupole_coupling_size_MHz": 7.08, "highest_NQR_line_MHz": 3.54}, "Ga2": {"Vzz_1e21_V_per_m2": -3.28, "asymmetry": 0.0, "isotope": "69Ga", "quadrupole_coupling_size_MHz": 13.6, "highest_NQR_line_MHz": 6.79}}}, "ground_state": {"method": "r²SCAN", "program": "dft", "energy_above_hull_meV_per_atom": 79, "magnetic_order": "none"}, "notes_on_the_results": {"notes": ["By Löwdin's projections, Cu's d orbitals hold 9.72 electrons, and dxy + dx²−y² − (dxz + dyz)/2 − dz² is −0.03, with z along the axis of Vzz. These counts move charge from anions to cations, so they compare only between sites with like neighbours, and to about 0.03 electron. A positive imbalance makes Vzz more positive, but uneven p orbitals, which aren't counted, often outweigh it.", "At La1, La2, La3, Ga1 and Ga2, a coarser mesh of k-points may change the gradient by up to a quarter, or by 0.04 × 10²¹ V/m² where it is small."]}, "run_times": {"this_property": ["r²SCAN single point with electric field gradients, 2 runs (10 atoms): 13 s (864 k-points) and 15 s (1,452 k-points) on 16 vCPUs (AMD EPYC).", "r²SCAN single point (10 atoms, 507 k-points): 26 s on 4 vCPUs (AMD EPYC).", "Together these used 9.2 vCPU-minutes."]}}